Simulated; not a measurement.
{"formula": "AgInGeO4", "space_group": "I-4", "property": "Bader charges", "method": {"name": "r²SCAN, with Bader's analysis of the density", "program": "our DFT code", "known_error": "In our tests on over 100 crystals, our DFT code's and VASP's mean charges of an element differed by 0.01 e in the median, and by about 0.3 e at most, in perchlorates, where our DFT code's match a calculation with all the electrons."}, "notes": ["A Bader charge is not an oxidation state: in a salt it's usually smaller, and in an alloy it also counts how the atoms share the space.", "Our own script averages the atoms' charges, and gives any maximum of the density on a bond between two like atoms of a non-metal or metalloid to those atoms.", "The remaining notes are on the crystal's structure and ground state.", "r²SCAN puts Cu's and Ag's filled d levels too high, so such a compound's gap is typically 0.8 to 1.5 eV too narrow, and can close."], "values": {"mean_charges_e": {"Ag": 0.67, "In": 1.94, "Ge": 2.44, "O": -1.26}, "mean_basin_volumes_Å3": {"Ag": 21.7, "In": 15.3, "Ge": 7.8, "O": 16.7}}, "structure": {"cell": {"a": 5.43, "c": 7.789}, "sites": [["Ag", "2a", 0, 0, 0], ["In", "2b", 0, 0, 0.5], ["Ge", "2c", 0, 0.5, 0.25], ["O", "8g", 0.1662, 0.2851, 0.3718]], "relaxed_in": "r²SCAN", "starting_structure": "a calculated one from the Alexandria database"}, "ground_state": {"method": "r²SCAN", "program": "our DFT code", "energy_above_hull_meV_per_atom": 124, "magnetic_order": "none"}, "notes_on_the_results": {"notes": ["The basins leave out 3% of the cell, where the density is under 0.001 electrons per bohr³."]}, "run_times": {"this_property": ["Our DFT code, r²SCAN single point with Bader charges (7 atoms, 7×7×7 k-mesh): 12 s on 4 vCPUs (AMD EPYC)."]}}